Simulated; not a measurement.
{"title": "Ga (second layer) + Si (top layer) → Ga (top layer) + Si (second layer), on Si(001)-2×1, strained by +1.5% in its plane", "sort": "direct exchange between the top two layers", "process": "epitaxy on Si from the vapour, or its doping, pretreatment or contamination", "equation": "Ga (second layer) + Si (top layer) → Ga (top layer) + Si (second layer)", "surface": "Si(001)-2×1, strained by +1.5% in its plane: rows of dimers, eight to a cell. It is clean.", "series": [{"series": "direct exchange between the top two layers, as the dopant changes (crystal: Si; face: (001)-2×1; cover: none; strain: strained by +1.5% in its plane)", "what_changes": "the dopant", "here": "Ga"}, {"series": "direct exchange between the top two layers, as the strain changes (dopant: Ga; crystal: Si; face: (001)-2×1; cover: none)", "what_changes": "the strain", "here": "strained by +1.5% in its plane"}], "method": {"slab": "The slab has 7 atomic layers, and was built, before its strain, at the bulk's r²SCAN+rVV10 lattice constants. Its lowest two layers are held, as is the underside's ending of H. The top's reconstruction and cover were chosen, and weren't tested against others. For this record DFT relaxed all but the 64 held atoms of the slab's 144 (GaSi₁₁₁H₃₂), in a periodic cell of 15.61 by 15.61 Å at 90° (2.44 nm²) that is 22.5 Å high.", "dft": "Plane-wave PAW DFT in our DFT code, with a cutoff of 510 eV (around which the plane waves fade out), the single k-point (0.25, 0.25), Gaussian smearing of 0.02 eV and a dipole correction. Structures were converged on r²SCAN+rVV10's own forces, to 0.03 eV/Å unless a doubt says otherwise, by our optimiser, in which a learned potential only chooses the next point. Each energy is then a single point with a search for lower electronic states, magnetic ones included. The values in HSE06-D3(BJ), rev-vdW-DF2 and RPBE are such single points on r²SCAN+rVV10's structures, and not those methods' own minima or saddles. RPBE has no dispersion term, so can put a state that dispersion binds, as it does a large adsorbed molecule, far too high.", "search": "Paths were searched with the potential PET-MAD (PET-MAD-S 1.6, learned from r²SCAN without spin), with D3(BJ) added. It relaxed 32 chains of images to 2 given ends, and found 32 paths, repeats included. DFT's path ran on past the finished exchange, to an end that was little or no lower, and that tail is left out. 6 of the lowest paths were then tried in DFT. The record gives one that runs downhill from the gas if there is one, and otherwise the lowest, preferring those without side reactions. Each saddle has a negative curvature in DFT, and was followed down on both sides. A lower path, or another reaction altogether, may exist.", "zero_point_terms": "They are harmonic, from the vibrations of 7 atoms at and around the reacting bonds, with all the others held. Each is for r²SCAN+rVV10's own states, and needn't suit a method whose value is between others.", "warnings": "The optimiser's points go through the program's interface for dynamics, which can warn of a trajectory's energy whenever the search jumps to an unrelated structure. A real change of electronic state at a given structure shows against its single point, and is then listed as a doubt."}, "known_errors": ["This sort of step hasn't been checked against measurements. Where 17 of our saddles' energies from the gas were set against experiments, mostly for small molecules on silicon and metals, r²SCAN+rVV10 was off by 0.38 eV on average (70% of their mean size), and too low in 16. On the same structures the error was 0.30 eV (55%) in rev-vdW-DF2, 0.28 eV (51%) in RPBE.", "In 94 random steps of this kind, a second search with two to four times the tries found a path more than 0.1 eV lower, or one with no barrier, in 6, where barriers averaged 1.0 eV. Six slower ones hadn't ended, and neither search can find a mechanism that wasn't among its routes.", "On our structures, mostly of non-metals, VASP's single points repeated 133 of r²SCAN+rVV10's barriers to 0.008 eV on average (1% of their mean size), and 159 reaction energies to 0.012 eV (1%). A finer k-mesh moved such values by under 0.01 eV on average (under 1%), and by 0.17 eV at most.", "Energies are electronic ones, extrapolated to no smearing, with no zero-point, thermal or entropy terms and no spin–orbit coupling. They hold for this slab and coverage, and the slab's size wasn't varied for this case."], "doubts": ["Some of these results are doubtful; see the notes after them."], "reacting_bonds": {"site_and_mechanism": "the two bonded atoms swap places directly, with no adatom or vacancy to help"}, "outcome": "Three saddles were found on the path.", "values": [{"quantity": "barrier", "definition": "The energy of saddle 1 less that of the surface before the step. It's the path's largest rise from a minimum to a later saddle.", "eV": {"r²SCAN+rVV10": 1.54, "HSE06-D3(BJ)": 1.64, "rev-vdW-DF2": 1.25, "RPBE": 1.14}, "agreement": "The slab's 3 methods with dispersion span 0.39 eV, or 25% of r²SCAN+rVV10's value.", "zero_point_term_to_add_eV": {"r²SCAN+rVV10": -0.04}}, {"quantity": "reverse barrier", "definition": "The energy of saddle 1 less that of the path's end. It's the largest such rise on the way back from the path's end. In rev-vdW-DF2 and RPBE, another of the path's saddles or minima gives a larger value, which is the one given.", "eV": {"r²SCAN+rVV10": 2.0, "HSE06-D3(BJ)": 2.07, "rev-vdW-DF2": 1.66, "RPBE": 1.59}, "agreement": "The slab's 3 methods with dispersion span 0.41 eV, or 20% of r²SCAN+rVV10's value.", "zero_point_term_to_add_eV": {"r²SCAN+rVV10": -0.05}}, {"quantity": "reaction energy", "definition": "The energy of the path's end less that of the surface before the step. It's negative where the step releases energy. The product is the minimum in which this path ends, and may not be the lowest.", "eV": {"r²SCAN+rVV10": -0.46, "HSE06-D3(BJ)": -0.43, "rev-vdW-DF2": -0.4, "RPBE": -0.44}, "agreement": "The slab's 3 methods with dispersion agree on the sign, and span 0.06 eV, or 13% of r²SCAN+rVV10's value. RPBE, without dispersion, has the same sign as r²SCAN+rVV10.", "zero_point_term_to_add_eV": {"r²SCAN+rVV10": 0.01}}, {"quantity": "reaction energy to the lowest product found", "definition": "The same equation's energy, to the lowest product of a separate search over sites and conformers, which was built by rule and relaxed by DFT. No path to that product was calculated. This case's series take this value. In it Ga23 is bonded to Si19, Si7 and Si8; Si7 is bonded to Si11, Si38, Ga23 and Si39.", "eV": {"r²SCAN+rVV10": -0.58, "HSE06-D3(BJ)": -0.57, "rev-vdW-DF2": -0.52, "RPBE": -0.58}, "agreement": "The slab's 3 methods with dispersion agree on the sign, and span 0.06 eV, or 10% of r²SCAN+rVV10's value. RPBE, without dispersion, has the same sign as r²SCAN+rVV10."}], "rate_constants": {"about": "log₁₀ of rates in s⁻¹ over one saddle at one site, by harmonic transition-state theory. Each takes its method's energies, and r²SCAN+rVV10's quantum vibrations of the atoms that the zero-point terms cover, with those under 50 cm⁻¹ raised to that. The spread is that of the methods with dispersion. It isn't the whole error, since tunnelling, other paths, anharmonic motion and the other atoms' entropy are left out. None is given where a barrier is too low for the theory, or from a molecule that the method binds by under 3kT. They haven't been checked against measurements, and aren't rates of growth or etching.", "tables": [{"of": "From the surface before the step over saddle 1.", "rates": [{"celsius": 400, "log10_per_second": {"r²SCAN+rVV10": 2.1, "HSE06-D3(BJ)": 1.3, "rev-vdW-DF2": 4.2, "RPBE": 5.0}, "spread_in_decades": 2.9}, {"celsius": 600, "log10_per_second": {"r²SCAN+rVV10": 4.7, "HSE06-D3(BJ)": 4.1, "rev-vdW-DF2": 6.4, "RPBE": 7.0}, "spread_in_decades": 2.3}, {"celsius": 800, "log10_per_second": {"r²SCAN+rVV10": 6.3, "HSE06-D3(BJ)": 5.9, "rev-vdW-DF2": 7.7, "RPBE": 8.2}, "spread_in_decades": 1.8}, {"celsius": 1000, "log10_per_second": {"r²SCAN+rVV10": 7.5, "HSE06-D3(BJ)": 7.1, "rev-vdW-DF2": 8.6, "RPBE": 9.0}, "spread_in_decades": 1.5}]}, {"of": "Backwards from the path's end over saddle 1.", "rates": [{"celsius": 400, "log10_per_second": {"r²SCAN+rVV10": -1.0, "HSE06-D3(BJ)": -1.6, "rev-vdW-DF2": 1.6, "RPBE": 2.1}, "spread_in_decades": 3.2}, {"celsius": 600, "log10_per_second": {"r²SCAN+rVV10": 2.4, "HSE06-D3(BJ)": 2.0, "rev-vdW-DF2": 4.4, "RPBE": 4.8}, "spread_in_decades": 2.4}, {"celsius": 800, "log10_per_second": {"r²SCAN+rVV10": 4.5, "HSE06-D3(BJ)": 4.2, "rev-vdW-DF2": 6.2, "RPBE": 6.5}, "spread_in_decades": 2.0}, {"celsius": 1000, "log10_per_second": {"r²SCAN+rVV10": 6.0, "HSE06-D3(BJ)": 5.7, "rev-vdW-DF2": 7.4, "RPBE": 7.6}, "spread_in_decades": 1.7}]}]}, "notes": ["Where two minima follow each other on the path, the saddle between them wasn't located. They can differ in conformation or in bonding.", "HSE06-D3(BJ)'s values are less sure, since the program warned of the surface before the step, saddle 1, saddle 2, intermediate 3, saddle 3 and the path's end (dispersion reference change, gap may close)."], "states": {"about": "All of these are r²SCAN+rVV10's, unless a key names another method. An atom's number is its place in the cell, and a bonded neighbour is any atom within about 1.3 times the sum of the covalent radii, which at a saddle can be a mere contact. Energies count from the surface before the step, with any arriving gas far away. An imaginary wavenumber is from DFT's curvature along a direction that the optimiser's model gave, so its size is a lower limit. Bader's charges are left out where their basins were doubtful, and on a slab with covalent bonds between like atoms, where their signs can mislead. Löwdin's are on another scale, and are too positive by the electrons that their orbitals miss, as their mean shows. Atoms' moments are Hirshfeld's. A slab's gap and edges are those of the whole thin slab at its k-points, surface states and underside included, so they aren't the material's own. Those points omit Γ, so they can overstate even the slab's gap, and serve only to compare states. The dipole is the whole cell's, and is positive where its positive end is on top.", "in_order": [{"state": "the surface before the step", "is": "a minimum", "energy_eV": 0.0, "bonded_neighbours_Å": {"Ga23": "Si7 2.33, Si11 2.36, Si38 2.39, Si39 2.61", "Si11": "Si12 2.31, Si27 2.33, Ga23 2.36"}, "loewdin_charges_e": {"Ga23": -0.2, "Si11": 0.22, "mean of all atoms": 0.04}, "moments_muB": {"cell": 1.0, "Si8": 0.45}, "gap_eV": {"r²SCAN+rVV10": 0.4, "HSE06-D3(BJ)": 0.73}, "band_edges_from_the_vacuum_eV": {"r²SCAN+rVV10": {"highest_filled": -5.15, "lowest_empty": -4.75}, "HSE06-D3(BJ)": {"highest_filled": -5.27, "lowest_empty": -4.54}}, "dipole_e_Å": -0.25}, {"state": "the path's start", "is": "a minimum", "energy_eV": 0.0}, {"state": "intermediate 1", "is": "a minimum", "energy_eV": 0.08}, {"state": "saddle 1", "is": "a saddle", "energy_eV": 1.54, "imaginary_wavenumber_per_cm": 121, "bonded_neighbours_Å": {"Ga23": "Si11 2.30, Si7 2.31", "Si11": "Ga23 2.30, Si39 2.43, Si27 2.46, Si38 2.71, Si12 2.75"}, "loewdin_charges_e": {"Ga23": 0.18, "Si11": 0.06, "mean of all atoms": 0.04}, "moments_muB": {"cell": 1.0, "Si12": 0.26, "Si8": 0.23}, "gap_eV": {"r²SCAN+rVV10": 0.19, "HSE06-D3(BJ)": 0.42}, "dipole_e_Å": -0.24, "other_bonds_since_the_reactants": "Si11–Si38, Si11–Si39 and Si12–Si39 formed, and Ga23–Si38 and Ga23–Si39 parted"}, {"state": "intermediate 2", "is": "a minimum", "energy_eV": 1.19, "other_bonds_since_the_reactants": "Si11–Si38, Si11–Si39 and Si12–Ga23 formed, and Si11–Si12 and Ga23–Si38 parted"}, {"state": "saddle 2", "is": "a saddle", "energy_eV": 1.49, "imaginary_wavenumber_per_cm": 109, "bonded_neighbours_Å": {"Ga23": "Si11 2.41, Si12 2.47, Si7 2.68, Si24 2.88", "Si11": "Si39 2.39, Si38 2.41, Si27 2.78, Ga23 2.41"}, "loewdin_charges_e": {"Ga23": 0.19, "Si11": 0.02, "mean of all atoms": 0.04}, "moments_muB": {"cell": 1.0, "Si16": 0.27, "Si8": 0.23, "Si12": 0.11}, "gap_eV": {"r²SCAN+rVV10": 0.23, "HSE06-D3(BJ)": 0.49}, "dipole_e_Å": -0.19, "other_bonds_since_the_reactants": "Si11–Si38, Si11–Si39, Si12–Ga23 and Ga23–Si24 formed, and Si11–Si12, Ga23–Si38 and Ga23–Si39 parted"}, {"state": "intermediate 3", "is": "a minimum", "energy_eV": -0.4, "bonded_neighbours_Å": {"Ga23": "Si11 2.41, Si27 2.43, Si12 2.44", "Si11": "Si7 2.37, Si39 2.38, Si38 2.40, Ga23 2.41"}, "loewdin_charges_e": {"Ga23": 0.07, "Si11": 0.02, "mean of all atoms": 0.04}, "moments_muB": {"cell": 1.0, "Si16": 0.36}, "gap_eV": {"r²SCAN+rVV10": 0.37, "HSE06-D3(BJ)": 0.66}, "dipole_e_Å": -0.26, "other_bonds_since_the_reactants": "Si7–Si11, Si11–Si38, Si11–Si39, Si12–Ga23 and Ga23–Si27 formed, and Si7–Ga23, Si11–Si12, Si11–Si27, Ga23–Si38 and Ga23–Si39 parted"}, {"state": "saddle 3", "is": "a saddle", "energy_eV": -0.38, "imaginary_wavenumber_per_cm": 129, "bonded_neighbours_Å": {"Ga23": "Si11 2.39, Si27 2.40, Si12 2.43", "Si11": "Si7 2.38, Si39 2.38, Si38 2.40, Ga23 2.39"}, "loewdin_charges_e": {"Ga23": 0.08, "Si11": 0.03, "mean of all atoms": 0.04}, "moments_muB": {"cell": 1.0, "Si12": 0.29, "Si16": 0.23}, "gap_eV": {"r²SCAN+rVV10": 0.31, "HSE06-D3(BJ)": 0.52}, "dipole_e_Å": -0.24, "other_bonds_since_the_reactants": "Si7–Si11, Si11–Si38, Si11–Si39, Si12–Ga23 and Ga23–Si27 formed, and Si7–Ga23, Si11–Si12, Si11–Si27, Ga23–Si38 and Ga23–Si39 parted"}, {"state": "the path's end", "is": "a minimum", "energy_eV": -0.46, "bonded_neighbours_Å": {"Ga23": "Si11 2.37, Si27 2.38, Si12 2.42", "Si11": "Ga23 2.37, Si7 2.37, Si39 2.39, Si38 2.39"}, "loewdin_charges_e": {"Ga23": 0.08, "Si11": 0.03, "mean of all atoms": 0.04}, "moments_muB": {"cell": 1.0, "Si12": 0.56}, "gap_eV": {"r²SCAN+rVV10": 0.39, "HSE06-D3(BJ)": 0.73}, "dipole_e_Å": -0.23, "other_bonds_since_the_reactants": "Si7–Si11, Si11–Si38, Si11–Si39, Si12–Ga23 and Ga23–Si27 formed, and Si7–Ga23, Si11–Si12, Si11–Si27, Ga23–Si38 and Ga23–Si39 parted"}]}, "structures": {"about": "Positions in Å of the reacting groups and the atoms that hold them, with the vacuum along +z. The slab is periodic in its plane, so two bonded atoms may be printed a cell apart. The minima and saddles are r²SCAN+rVV10's.", "the path's start": "Si7 8.78 3.99 14.44; Si11 8.87 7.90 14.48; Si12 11.11 7.85 15.09; Ga23 7.68 5.97 13.87; Si24 11.66 5.95 13.74; Si27 7.94 9.91 13.75; Si38 5.75 5.88 12.46; Si39 9.78 5.78 12.31", "saddle 1": "Si7 8.78 3.07 15.64; Si11 8.07 7.12 13.73; Si12 10.60 7.66 14.64; Ga23 8.04 5.12 14.88; Si24 11.71 5.78 13.80; Si27 7.84 9.55 13.53; Si38 5.93 5.97 12.53; Si39 9.76 6.04 12.36", "saddle 2": "Si7 8.62 4.09 15.10; Si11 7.88 6.54 13.56; Si12 11.72 7.64 15.32; Ga23 9.47 6.62 15.36; Si24 11.69 5.91 13.66; Si27 7.86 9.32 13.55; Si38 5.82 5.93 12.47; Si39 9.77 5.97 12.20", "saddle 3": "Si7 8.48 3.88 15.13; Si11 7.90 5.73 13.76; Si12 11.20 7.81 15.13; Ga23 8.83 7.74 14.65; Si24 11.63 5.95 13.73; Si27 7.82 9.73 13.74; Si38 5.86 5.84 12.50; Si39 9.73 5.84 12.24", "the path's end": "Si7 8.47 3.87 15.13; Si11 7.87 5.71 13.75; Si12 11.09 7.83 14.90; Ga23 8.69 7.75 14.63; Si24 11.65 5.90 13.70; Si27 7.85 9.79 13.72; Si38 5.85 5.83 12.49; Si39 9.72 5.86 12.24"}, "notes_on_the_results": {"doubts": ["In at least one state a bare dimer is flat, with opposed spins, where the clean face's are buckled. ", "The program warned of the lowest product in HSE06-D3(BJ) (dispersion reference change)."]}, "run_times": ["r²SCAN+rVV10 relaxation in our DFT code, with the learned potential PET-MAD choosing the steps, 6 runs (144 atoms): 245 to 1,345 s each on 16 vCPUs (AMD EPYC, Intel Xeon).", "r²SCAN+rVV10 single point in our DFT code, with a search for lower electronic states, 14 runs (144 atoms): 145 to 658 s each on 16 vCPUs (AMD EPYC, Intel Xeon).", "search for the step's paths with the learned potential PET-MAD and D3(BJ) (144 atoms): 4,144 s on 16 vCPUs (AMD EPYC).", "r²SCAN+rVV10 search for saddles and their ends in our DFT code, with the learned potential PET-MAD choosing the steps (144 atoms): 11,045 s on 16 vCPUs (AMD EPYC).", "rev-vdW-DF2 single point in our DFT code, with a search for lower electronic states, 2 runs (144 atoms): 99 to 180 s each on 16 vCPUs (AMD EPYC, Intel Xeon).", "RPBE single point in our DFT code, with a search for lower electronic states, 2 runs (144 atoms): 93 to 154 s each on 16 vCPUs (AMD EPYC, Intel Xeon).", "HSE06-D3(BJ) single point in our DFT code, with a search for lower electronic states, 2 runs (144 atoms): 560 to 598 s each on 16 vCPUs (AMD EPYC).", "rev-vdW-DF2 single points on 5 structures in our DFT code, with a search for lower electronic states (144 atoms): 1,632 s on 16 vCPUs (Intel Xeon).", "RPBE single points on 5 structures in our DFT code, with a search for lower electronic states (144 atoms): 377 s on 16 vCPUs (AMD EPYC).", "HSE06-D3(BJ) single points on 5 structures in our DFT code, with a search for lower electronic states (144 atoms): 5,619 s on 16 vCPUs (Intel Xeon).", "r²SCAN+rVV10 force constants by finite differences in our DFT code, 6 runs (144 atoms): 1,022 to 2,683 s each on 16 vCPUs (AMD EPYC, AMD EPYC 9755, Intel Xeon)."]}